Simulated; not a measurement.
{"formula": "Ga2Se3", "space_group": "Cc", "property": "the band gap as a Kohn–Sham gap plus an explicit derivative discontinuity", "method": {"name": "the GLLB-SC potential, starting from the crystal as relaxed in r²SCAN", "program": "GPAW 26.7.0", "run_in": "GLLB-SC", "in_general": "Kuisma and colleagues' potential (2010) models exact exchange, and jumps when an electron is added. It runs self-consistently on the ground state's structure, in any antiferromagnetic order, without spin–orbit coupling. Against measured gaps (Tran and Blaha's list, 2017), at measured cells, ours err by 0.35 eV without bias for 29 common s–p semiconductors. They average 0.8 eV too high for 19 wide-gap insulators, and 0.9 too low for four copper(I) compounds. GPAW gives the levels and the discontinuity, and our own scripts find the band edges. Any check in JDFTx uses pseudopotentials from an atomic solver of our own, since it can't read GPAW's files."}, "values": {"band_gap_in_GLLB-SC_in_eV": 2.25, "excess_of_the_least_direct_gap_over_the_band_gap_in_GLLB-SC_in_eV": 0}, "structure": {"cell": {"a": 6.727, "b": 11.829, "c": 6.696, "beta": 108.6}, "sites": [["Ga", "4a", 0, 0.085, 0], ["Ga", "4a", 0.032, 0.2514, 0.5036], ["Se", "4a", 0.1342, 0.4146, 0.3631], ["Se", "4a", 0.145, 0.2565, 0.8898], ["Se", "4a", 0.1617, 0.0782, 0.3849]], "relaxed_in": "r²SCAN", "starting_structure": "a measured one from the Crystallography Open Database"}, "notes_on_the_results": {"notes": ["Band gap in GLLB-SC, by GPAW, on the structure that r²SCAN gave: 2.25 eV, direct, at Γ.", "The Kohn–Sham levels lie 1.63 eV apart, and the derivative discontinuity raises the empty ones by 0.62 eV.", "Band gap in r²SCAN itself, by our DFT code in the ground state: 1.62 eV, direct, at Γ."]}, "run_times": {"this_calculation": ["GPAW, GLLB-SC ground state and band-edge search (10 atoms, 36 k-points): 71 s on 16 vCPUs (AMD EPYC)."]}}